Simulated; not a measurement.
{"material": "monolayer antimonene on Ni(111)", "family": "contacts to monolayer semiconductors", "design": {"channel": "antimonene", "contact": "Ni", "face": null}, "system": "monolayer antimonene on Ni(111)", "channel": "antimonene", "contact": "Ni", "contact_structure": "fcc", "contact_face": "(111)", "method": "One unstrained sheet on a slab of the contact, relaxed in r²SCAN+rVV10 by our DFT code, with 0.1 eV of Gaussian smearing, from a structure that the learned potential PET-MAD had chosen and relaxed. The free sheet's HSE06 band edges, with spin–orbit shifts from r²SCAN in VASP, are placed by the electrostatic potential at the sheet's innermost atoms. The values are the cells' weighted mean.", "check_against_measurements": {"summary": "Against published spectra of 18 monolayers on clean conductors (such as those of Bruix et al.), hole barriers were 0.20 eV off (root mean square, and 0.64 at worst), and the change from one channel to another 0.13 eV off, while three monolayer transistors' electron barriers (Xing et al. and Liu et al.) were 0.16 to 0.63 eV under the calculated ones. The change from one contact to another is much less sure: in those spectra it was 0.23 eV off, no better than predicting no change (0.20), and in devices, mostly of thicker flakes that were calculated as one sheet, it was 0.34 eV off against 0.42, a gain that rests on one laboratory's series, with only 5 of 14 large calculated changes measured at half their size or more. One more measured contact gave no result, as its relaxation didn't settle. A later comparison, with one spectrum each of MoSSe, WSSe, PtTe₂, phosphorene, arsenene and PbI₂ (such as that of Sakano et al.), was worse: their hole barriers were 0.38 eV off (0.73 for phosphorene), and a change of channel 0.41 eV, against 0.73 for predicting none. Beyond those, only the dichalcogenides of Mo and W, PtSe₂, InSe and GaSe were compared. The other properties, the metallic compounds and most of the other contacts weren't.", "properties": {"electron barrier": {"bar": "missed, with an error of 0.23 eV in a change of contact in spectra, against 0.20 for predicting no change, though it met the bar in devices and, over all the spectra, for a change of channel", "least_change_taken_as_resolved": "0.45 eV"}, "hole barrier": {"bar": "missed, with an error of 0.23 eV in a change of contact in spectra, against 0.20 for predicting no change, though it met the bar in devices and, over all the spectra, for a change of channel", "least_change_taken_as_resolved": "0.45 eV"}}, "failed": {"a barrier's change between two contacts, against spectra": "an error in a change of 0.23 eV, against a bar of 0.40 and 0.20 for predicting no change, though it beat that against devices"}}, "limits": "This is an ideal, clean and static contact to an undoped sheet, unlike a metal that is evaporated straight onto one. The free sheet's edges are moved rigidly, which leaves out the contact's screening of the gap and the mixing of their states. Barriers read from transistors can be far lower. Only pure Fe, Co and Ni have spin, and no charge density wave is looked for, though a contact's free top layer can relax into one. The sheet can shift one thin slab's work function by up to about 0.3 eV.", "caution": "Some of these results are doubtful; see the notes after them.", "definitions": "The electron barrier is the sheet's conduction edge less the Fermi level, and the hole barrier the Fermi level less its valence edge. The spacing is between the two facing planes of atoms. The work of separation parts the two without letting either relax.", "free_sheet": {"structure": "buckled honeycomb", "lattice_A": [4.071, 4.071], "ionisation_energy_eV": 4.9, "electron_affinity_eV": 3.431}, "values": {"electron_barrier_eV": 0.891, "hole_barrier_eV": 0.578, "work_function_of_slab_underside_eV": 4.946, "vacuum_level_change_on_adding_sheet_eV": -0.534, "rigid_work_of_separation_J_per_m2": 1.616, "spacing_between_outer_planes_A": 2.245}, "cells": [{"contact_thickness": "5 planes", "contact_strains": [0.0081, 0.0081], "area_A2": 100.45, "weight": 0.5, "values": {"electron_barrier_eV": 0.893, "hole_barrier_eV": 0.576, "work_function_of_slab_underside_eV": 4.956, "vacuum_level_change_on_adding_sheet_eV": -0.544, "rigid_work_of_separation_J_per_m2": 1.59, "spacing_between_outer_planes_A": 2.249}, "largest_force_eV_per_A": 0.016, "structure_from_learned_potential": {"cell_A": [[-2.035, 10.576, 0.0], [-8.141, -7.051, 0.0], [0.0, 0.0, 25.816]], "symbols": ["Sb", "Sb", "Sb", "Sb", "Sb", "Sb", "Sb", "Sb", "Sb", "Sb", "Sb", "Sb", "Sb", "Sb", "Ni", "Ni", "Ni", "Ni", "Ni", "Ni", "Ni", "Ni", "Ni", "Ni", "Ni", "Ni", "Ni", "Ni", "Ni", "Ni", "Ni", "Ni", "Ni", "Ni", "Ni", "Ni", "Ni", "Ni", "Ni", "Ni", "Ni", "Ni", "Ni", "Ni", "Ni", "Ni", "Ni", "Ni", "Ni", "Ni", "Ni", "Ni", "Ni", "Ni", "Ni", "Ni", "Ni", "Ni", "Ni", "Ni", "Ni", "Ni", "Ni", "Ni", "Ni", "Ni", "Ni", "Ni", "Ni", "Ni", "Ni", "Ni", "Ni", "Ni", "Ni", "Ni", "Ni", "Ni", "Ni", "Ni", "Ni", "Ni", "Ni", "Ni", "Ni", "Ni", "Ni", "Ni", "Ni", "Ni", "Ni", "Ni", "Ni", "Ni", "Ni", "Ni", "Ni", "Ni", "Ni", "Ni", "Ni", "Ni", "Ni", "Ni", "Ni", "Ni", "Ni", "Ni", "Ni"], "positions_A": [[-6.228, -3.524, 17.043], [-4.069, -2.479, 18.695], [-8.088, 0.123, 17.045], [-5.998, 1.243, 18.69], [-4.006, -0.108, 17.045], [-2.07, 1.16, 18.813], [-6.122, 3.671, 17.05], [-4.073, 4.697, 18.805], [-0.01, -0.002, 17.219], [2.025, 1.21, 18.805], [-2.148, 3.443, 17.053], [-0.11, 4.773, 18.689], [-3.94, 6.991, 17.053], [-2.014, 8.212, 18.816], [-7.592, -4.636, 14.924], [-5.224, -3.908, 14.855], [-7.061, -2.225, 14.912], [-8.913, -0.573, 14.856], [-4.72, -1.477, 14.914], [-6.538, 0.176, 14.913], [-8.363, 1.842, 14.927], [-2.365, -0.729, 14.928], [-4.181, 0.955, 14.857], [-5.997, 2.569, 14.863], [-7.813, 4.252, 14.917], [-0.0, 0.002, 14.847], [-1.813, 1.686, 14.916], [-3.641, 3.34, 14.92], [-5.465, 5.008, 14.919], [-1.264, 4.099, 14.863], [-3.107, 5.755, 14.92], [-4.953, 7.433, 14.863], [-2.588, 8.166, 14.918], [-0.428, 1.361, 12.914], [-6.213, -4.948, 12.914], [-8.034, -3.278, 12.914], [-1.714, 5.442, 12.914], [-5.678, -2.536, 12.914], [-7.498, -0.866, 12.914], [-9.32, 0.804, 12.914], [-3.321, -1.794, 12.914], [-5.142, -0.124, 12.914], [-6.963, 1.546, 12.914], [-8.784, 3.216, 12.914], [-2.999, 9.524, 12.914], [-2.785, 0.618, 12.914], [-4.606, 2.288, 12.914], [-6.427, 3.958, 12.914], [-2.25, 3.03, 12.914], [-4.071, 4.7, 12.914], [-5.892, 6.37, 12.914], [-3.535, 7.112, 12.914], [-1.393, 0.309, 10.93], [-7.177, -5.999, 10.93], [-0.857, 2.721, 10.93], [-2.678, 4.391, 10.93], [-6.642, -3.587, 10.93], [-8.463, -1.917, 10.93], [-2.142, 6.803, 10.93], [-4.285, -2.845, 10.93], [-6.106, -1.175, 10.93], [-7.927, 0.495, 10.93], [-9.748, 2.165, 10.93], [-3.964, 8.473, 10.93], [-3.749, -0.433, 10.93], [-5.57, 1.237, 10.93], [-7.391, 2.907, 10.93], [-3.214, 1.979, 10.93], [-5.035, 3.649, 10.93], [-6.856, 5.319, 10.93], [-4.499, 6.061, 10.93], [-2.357, -0.742, 8.957], [0.0, 0.0, 8.957], [-1.821, 1.67, 8.957], [-3.642, 3.34, 8.957], [-7.606, -4.638, 8.957], [-1.286, 4.082, 8.957], [-3.106, 5.752, 8.957], [-5.249, -3.896, 8.957], [-7.07, -2.226, 8.957], [-8.891, -0.557, 8.957], [-2.571, 8.164, 8.957], [-4.928, 7.422, 8.957], [-4.713, -1.484, 8.957], [-6.534, 0.186, 8.957], [-8.356, 1.855, 8.957], [-4.178, 0.928, 8.957], [-5.999, 2.598, 8.957], [-7.82, 4.267, 8.957], [-5.463, 5.01, 8.957], [-3.321, -1.794, 7.0], [-2.999, 9.524, 7.0], [-2.785, 0.618, 7.0], [-4.606, 2.288, 7.0], [-0.428, 1.361, 7.0], [-2.25, 3.03, 7.0], [-4.071, 4.7, 7.0], [-6.213, -4.948, 7.0], [-8.034, -3.278, 7.0], [-1.714, 5.442, 7.0], [-3.535, 7.112, 7.0], [-5.892, 6.37, 7.0], [-5.678, -2.536, 7.0], [-7.498, -0.866, 7.0], [-9.32, 0.804, 7.0], [-5.142, -0.124, 7.0], [-6.963, 1.546, 7.0], [-8.784, 3.216, 7.0], [-6.427, 3.958, 7.0]]}, "structure_after_dft": {"cell_A": [[-2.035, 10.576, 0.0], [-8.141, -7.051, 0.0], [0.0, 0.0, 25.816]], "symbols": ["Sb", "Sb", "Sb", "Sb", "Sb", "Sb", "Sb", "Sb", "Sb", "Sb", "Sb", "Sb", "Sb", "Sb", "Ni", "Ni", "Ni", "Ni", "Ni", "Ni", "Ni", "Ni", "Ni", "Ni", "Ni", "Ni", "Ni", "Ni", "Ni", "Ni", "Ni", "Ni", "Ni", "Ni", "Ni", "Ni", "Ni", "Ni", "Ni", "Ni", "Ni", "Ni", "Ni", "Ni", "Ni", "Ni", "Ni", "Ni", "Ni", "Ni", "Ni", "Ni", "Ni", "Ni", "Ni", "Ni", "Ni", "Ni", "Ni", "Ni", "Ni", "Ni", "Ni", "Ni", "Ni", "Ni", "Ni", "Ni", "Ni", "Ni", "Ni", "Ni", "Ni", "Ni", "Ni", "Ni", "Ni", "Ni", "Ni", "Ni", "Ni", "Ni", "Ni", "Ni", "Ni", "Ni", "Ni", "Ni", "Ni", "Ni", "Ni", "Ni", "Ni", "Ni", "Ni", "Ni", "Ni", "Ni", "Ni", "Ni", "Ni", "Ni", "Ni", "Ni", "Ni", "Ni", "Ni", "Ni", "Ni"], "positions_A": [[-6.201, -3.532, 17.131], [-4.08, -2.432, 18.775], [-8.107, 0.076, 17.132], [-6.043, 1.209, 18.775], [-4.032, -0.079, 17.131], [-2.08, 1.173, 18.863], [-6.123, 3.618, 17.129], [-4.077, 4.696, 18.838], [-0.008, -0.004, 17.309], [2.048, 1.203, 18.863], [-2.12, 3.466, 17.128], [-0.074, 4.738, 18.774], [-3.991, 7.006, 17.13], [-2.027, 8.189, 18.864], [-7.595, -4.637, 14.921], [-5.234, -3.901, 14.884], [-7.058, -2.228, 14.917], [-8.903, -0.568, 14.884], [-4.718, -1.473, 14.917], [-6.542, 0.175, 14.918], [-8.36, 1.845, 14.92], [-2.364, -0.734, 14.92], [-4.182, 0.943, 14.885], [-5.99, 2.585, 14.881], [-7.813, 4.249, 14.911], [-0.0, -0.0, 14.899], [-1.809, 1.685, 14.91], [-3.635, 3.334, 14.927], [-5.472, 5.006, 14.927], [-1.279, 4.095, 14.882], [-3.106, 5.76, 14.927], [-4.943, 7.42, 14.881], [-2.59, 8.166, 14.91], [-0.428, 1.361, 12.926], [-6.213, -4.948, 12.926], [-8.034, -3.278, 12.926], [-1.714, 5.442, 12.926], [-5.678, -2.536, 12.926], [-7.498, -0.866, 12.926], [-9.32, 0.804, 12.926], [-3.321, -1.794, 12.926], [-5.142, -0.124, 12.926], [-6.963, 1.546, 12.926], [-8.784, 3.216, 12.926], [-2.999, 9.524, 12.926], [-2.785, 0.618, 12.926], [-4.606, 2.288, 12.926], [-6.427, 3.958, 12.926], [-2.25, 3.03, 12.926], [-4.071, 4.7, 12.926], [-5.892, 6.37, 12.926], [-3.535, 7.112, 12.926], [-1.393, 0.309, 10.93], [-7.177, -5.999, 10.93], [-0.857, 2.721, 10.93], [-2.678, 4.391, 10.93], [-6.642, -3.587, 10.93], [-8.463, -1.917, 10.93], [-2.142, 6.803, 10.93], [-4.285, -2.845, 10.93], [-6.106, -1.175, 10.93], [-7.927, 0.495, 10.93], [-9.748, 2.165, 10.93], [-3.964, 8.473, 10.93], [-3.749, -0.433, 10.93], [-5.57, 1.237, 10.93], [-7.391, 2.907, 10.93], [-3.214, 1.979, 10.93], [-5.035, 3.649, 10.93], [-6.856, 5.319, 10.93], [-4.499, 6.061, 10.93], [-2.357, -0.742, 8.939], [0.0, 0.0, 8.939], [-1.821, 1.67, 8.939], [-3.642, 3.34, 8.939], [-7.606, -4.638, 8.939], [-1.286, 4.082, 8.939], [-3.106, 5.752, 8.939], [-5.249, -3.896, 8.939], [-7.07, -2.226, 8.939], [-8.891, -0.557, 8.939], [-2.571, 8.164, 8.939], [-4.928, 7.422, 8.939], [-4.713, -1.484, 8.939], [-6.534, 0.186, 8.939], [-8.356, 1.855, 8.939], [-4.178, 0.928, 8.939], [-5.999, 2.598, 8.939], [-7.82, 4.267, 8.939], [-5.463, 5.01, 8.939], [-3.321, -1.794, 6.967], [-2.999, 9.524, 6.967], [-2.785, 0.618, 6.967], [-4.606, 2.288, 6.967], [-0.428, 1.361, 6.967], [-2.25, 3.03, 6.967], [-4.071, 4.7, 6.967], [-6.213, -4.948, 6.967], [-8.034, -3.278, 6.967], [-1.714, 5.442, 6.967], [-3.535, 7.112, 6.967], [-5.892, 6.37, 6.967], [-5.678, -2.536, 6.967], [-7.498, -0.866, 6.967], [-9.32, 0.804, 6.967], [-5.142, -0.124, 6.967], [-6.963, 1.546, 6.967], [-8.784, 3.216, 6.967], [-6.427, 3.958, 6.967]]}}, {"contact_thickness": "6 planes", "contact_strains": [0.0081, 0.0081], "area_A2": 100.45, "weight": 0.5, "values": {"electron_barrier_eV": 0.89, "hole_barrier_eV": 0.579, "work_function_of_slab_underside_eV": 4.935, "vacuum_level_change_on_adding_sheet_eV": -0.524, "rigid_work_of_separation_J_per_m2": 1.642, "spacing_between_outer_planes_A": 2.241}, "largest_force_eV_per_A": 0.016, "structure_from_learned_potential": {"cell_A": [[-2.035, 10.576, 0.0], [-8.141, -7.051, 0.0], [0.0, 0.0, 27.801]], "symbols": ["Sb", "Sb", "Sb", "Sb", "Sb", "Sb", "Sb", "Sb", "Sb", "Sb", "Sb", "Sb", "Sb", "Sb", "Ni", "Ni", "Ni", "Ni", "Ni", "Ni", "Ni", "Ni", "Ni", "Ni", "Ni", "Ni", "Ni", "Ni", "Ni", "Ni", "Ni", "Ni", "Ni", "Ni", "Ni", "Ni", "Ni", "Ni", "Ni", "Ni", "Ni", "Ni", "Ni", "Ni", "Ni", "Ni", "Ni", "Ni", "Ni", "Ni", "Ni", "Ni", "Ni", "Ni", "Ni", "Ni", "Ni", "Ni", "Ni", "Ni", "Ni", "Ni", "Ni", "Ni", "Ni", "Ni", "Ni", "Ni", "Ni", "Ni", "Ni", "Ni", "Ni", "Ni", "Ni", "Ni", "Ni", "Ni", "Ni", "Ni", "Ni", "Ni", "Ni", "Ni", "Ni", "Ni", "Ni", "Ni", "Ni", "Ni", "Ni", "Ni", "Ni", "Ni", "Ni", "Ni", "Ni", "Ni", "Ni", "Ni", "Ni", "Ni", "Ni", "Ni", "Ni", "Ni", "Ni", "Ni", "Ni", "Ni", "Ni", "Ni", "Ni", "Ni", "Ni", "Ni", "Ni", "Ni", "Ni", "Ni", "Ni", "Ni", "Ni", "Ni", "Ni", "Ni", "Ni", "Ni"], "positions_A": [[-6.8, -3.958, 19.03], [-4.71, -2.838, 20.676], [-8.896, -0.554, 19.205], [-6.861, 0.654, 20.794], [-4.836, -0.411, 19.034], [-2.79, 0.625, 20.787], [-6.977, 2.968, 19.03], [-4.822, 4.024, 20.68], [-0.866, -0.631, 19.036], [1.177, 0.691, 20.672], [-2.657, 2.918, 19.036], [-0.727, 4.132, 20.801], [-4.754, 6.391, 19.028], [-2.819, 7.662, 20.794], [-7.627, -4.654, 16.84], [-5.254, -3.905, 16.897], [-7.078, -2.239, 16.912], [-8.892, -0.556, 16.833], [-4.712, -1.512, 16.847], [-6.527, 0.17, 16.902], [-8.341, 1.857, 16.91], [-2.355, -0.741, 16.902], [-4.18, 0.927, 16.903], [-5.974, 2.586, 16.84], [-7.811, 4.269, 16.896], [0.023, 0.017, 16.846], [-1.821, 1.673, 16.905], [-3.668, 3.352, 16.846], [-5.47, 5.018, 16.898], [-1.303, 4.084, 16.9], [-3.116, 5.765, 16.911], [-4.931, 7.45, 16.84], [-2.562, 8.179, 16.9], [-0.428, 1.361, 14.899], [-6.213, -4.948, 14.899], [-8.034, -3.278, 14.899], [-1.714, 5.442, 14.899], [-5.678, -2.536, 14.899], [-7.498, -0.866, 14.899], [-9.32, 0.804, 14.899], [-3.321, -1.794, 14.899], [-5.142, -0.124, 14.899], [-6.963, 1.546, 14.899], [-8.784, 3.216, 14.899], [-2.999, 9.524, 14.899], [-2.785, 0.618, 14.899], [-4.606, 2.288, 14.899], [-6.427, 3.958, 14.899], [-2.25, 3.03, 14.899], [-4.071, 4.7, 14.899], [-5.892, 6.37, 14.899], [-3.535, 7.112, 14.899], [-1.393, 0.309, 12.916], [-7.177, -5.999, 12.916], [-0.857, 2.721, 12.916], [-2.678, 4.391, 12.916], [-6.642, -3.587, 12.916], [-8.463, -1.917, 12.916], [-2.142, 6.803, 12.916], [-4.285, -2.845, 12.916], [-6.106, -1.175, 12.916], [-7.927, 0.495, 12.916], [-9.748, 2.165, 12.916], [-3.964, 8.473, 12.916], [-3.749, -0.433, 12.916], [-5.57, 1.237, 12.916], [-7.391, 2.907, 12.916], [-3.214, 1.979, 12.916], [-5.035, 3.649, 12.916], [-6.856, 5.319, 12.916], [-4.499, 6.061, 12.916], [-2.357, -0.742, 10.931], [0.0, 0.0, 10.931], [-1.821, 1.67, 10.931], [-3.642, 3.34, 10.931], [-7.606, -4.638, 10.931], [-1.286, 4.082, 10.931], [-3.106, 5.752, 10.931], [-5.249, -3.896, 10.931], [-7.07, -2.226, 10.931], [-8.891, -0.557, 10.931], [-2.571, 8.164, 10.931], [-4.928, 7.422, 10.931], [-4.713, -1.484, 10.931], [-6.534, 0.186, 10.931], [-8.356, 1.855, 10.931], [-4.178, 0.928, 10.931], [-5.999, 2.598, 10.931], [-7.82, 4.267, 10.931], [-5.463, 5.01, 10.931], [-3.321, -1.794, 8.957], [-2.999, 9.524, 8.957], [-2.785, 0.618, 8.957], [-4.606, 2.288, 8.957], [-0.428, 1.361, 8.957], [-2.25, 3.03, 8.957], [-4.071, 4.7, 8.957], [-6.213, -4.948, 8.957], [-8.034, -3.278, 8.957], [-1.714, 5.442, 8.957], [-3.535, 7.112, 8.957], [-5.892, 6.37, 8.957], [-5.678, -2.536, 8.957], [-7.498, -0.866, 8.957], [-9.32, 0.804, 8.957], [-5.142, -0.124, 8.957], [-6.963, 1.546, 8.957], [-8.784, 3.216, 8.957], [-6.427, 3.958, 8.957], [-4.285, -2.845, 7.0], [-3.964, 8.473, 7.0], [-3.749, -0.433, 7.0], [-5.57, 1.237, 7.0], [-1.393, 0.309, 7.0], [-3.214, 1.979, 7.0], [-5.035, 3.649, 7.0], [-7.177, -5.999, 7.0], [-0.857, 2.721, 7.0], [-2.678, 4.391, 7.0], [-4.499, 6.061, 7.0], [-6.856, 5.319, 7.0], [-6.642, -3.587, 7.0], [-8.463, -1.917, 7.0], [-2.142, 6.803, 7.0], [-6.106, -1.175, 7.0], [-7.927, 0.495, 7.0], [-9.748, 2.165, 7.0], [-7.391, 2.907, 7.0]]}, "structure_after_dft": {"cell_A": [[-2.035, 10.576, 0.0], [-8.141, -7.051, 0.0], [0.0, 0.0, 27.801]], "symbols": ["Sb", "Sb", "Sb", "Sb", "Sb", "Sb", "Sb", "Sb", "Sb", "Sb", "Sb", "Sb", "Sb", "Sb", "Ni", "Ni", "Ni", "Ni", "Ni", "Ni", "Ni", "Ni", "Ni", "Ni", "Ni", "Ni", "Ni", "Ni", "Ni", "Ni", "Ni", "Ni", "Ni", "Ni", "Ni", "Ni", "Ni", "Ni", "Ni", "Ni", "Ni", "Ni", "Ni", "Ni", "Ni", "Ni", "Ni", "Ni", "Ni", "Ni", "Ni", "Ni", "Ni", "Ni", "Ni", "Ni", "Ni", "Ni", "Ni", "Ni", "Ni", "Ni", "Ni", "Ni", "Ni", "Ni", "Ni", "Ni", "Ni", "Ni", "Ni", "Ni", "Ni", "Ni", "Ni", "Ni", "Ni", "Ni", "Ni", "Ni", "Ni", "Ni", "Ni", "Ni", "Ni", "Ni", "Ni", "Ni", "Ni", "Ni", "Ni", "Ni", "Ni", "Ni", "Ni", "Ni", "Ni", "Ni", "Ni", "Ni", "Ni", "Ni", "Ni", "Ni", "Ni", "Ni", "Ni", "Ni", "Ni", "Ni", "Ni", "Ni", "Ni", "Ni", "Ni", "Ni", "Ni", "Ni", "Ni", "Ni", "Ni", "Ni", "Ni", "Ni", "Ni", "Ni", "Ni", "Ni"], "positions_A": [[-6.816, -3.999, 19.11], [-4.753, -2.865, 20.754], [-8.899, -0.557, 19.288], [-6.846, 0.652, 20.845], [-4.84, -0.455, 19.109], [-2.792, 0.617, 20.821], [-6.955, 2.967, 19.11], [-4.827, 4.059, 20.754], [-0.838, -0.618, 19.108], [1.206, 0.66, 20.752], [-2.698, 2.927, 19.11], [-0.736, 4.111, 20.845], [-4.781, 6.413, 19.11], [-2.831, 7.666, 20.845], [-7.618, -4.651, 16.869], [-5.257, -3.907, 16.906], [-7.074, -2.237, 16.91], [-8.891, -0.557, 16.883], [-4.704, -1.498, 16.867], [-6.527, 0.167, 16.902], [-8.344, 1.858, 16.91], [-2.351, -0.748, 16.913], [-4.186, 0.925, 16.913], [-5.982, 2.592, 16.869], [-7.808, 4.265, 16.905], [0.007, 0.014, 16.867], [-1.82, 1.678, 16.913], [-3.659, 3.338, 16.867], [-5.468, 5.021, 16.905], [-1.306, 4.084, 16.901], [-3.114, 5.76, 16.909], [-4.932, 7.438, 16.869], [-2.559, 8.18, 16.901], [-0.428, 1.361, 14.913], [-6.213, -4.948, 14.913], [-8.034, -3.278, 14.913], [-1.714, 5.442, 14.913], [-5.678, -2.536, 14.913], [-7.498, -0.866, 14.913], [-9.32, 0.804, 14.913], [-3.321, -1.794, 14.913], [-5.142, -0.124, 14.913], [-6.963, 1.546, 14.913], [-8.784, 3.216, 14.913], [-2.999, 9.524, 14.913], [-2.785, 0.618, 14.913], [-4.606, 2.288, 14.913], [-6.427, 3.958, 14.913], [-2.25, 3.03, 14.913], [-4.071, 4.7, 14.913], [-5.892, 6.37, 14.913], [-3.535, 7.112, 14.913], [-1.393, 0.309, 12.923], [-7.177, -5.999, 12.923], [-0.857, 2.721, 12.923], [-2.678, 4.391, 12.923], [-6.642, -3.587, 12.923], [-8.463, -1.917, 12.923], [-2.142, 6.803, 12.923], [-4.285, -2.845, 12.923], [-6.106, -1.175, 12.923], [-7.927, 0.495, 12.923], [-9.748, 2.165, 12.923], [-3.964, 8.473, 12.923], [-3.749, -0.433, 12.923], [-5.57, 1.237, 12.923], [-7.391, 2.907, 12.923], [-3.214, 1.979, 12.923], [-5.035, 3.649, 12.923], [-6.856, 5.319, 12.923], [-4.499, 6.061, 12.923], [-2.357, -0.742, 10.926], [0.0, 0.0, 10.926], [-1.821, 1.67, 10.926], [-3.642, 3.34, 10.926], [-7.606, -4.638, 10.926], [-1.286, 4.082, 10.926], [-3.106, 5.752, 10.926], [-5.249, -3.896, 10.926], [-7.07, -2.226, 10.926], [-8.891, -0.557, 10.926], [-2.571, 8.164, 10.926], [-4.928, 7.422, 10.926], [-4.713, -1.484, 10.926], [-6.534, 0.186, 10.926], [-8.356, 1.855, 10.926], [-4.178, 0.928, 10.926], [-5.999, 2.598, 10.926], [-7.82, 4.267, 10.926], [-5.463, 5.01, 10.926], [-3.321, -1.794, 8.934], [-2.999, 9.524, 8.934], [-2.785, 0.618, 8.934], [-4.606, 2.288, 8.934], [-0.428, 1.361, 8.934], [-2.25, 3.03, 8.934], [-4.071, 4.7, 8.934], [-6.213, -4.948, 8.934], [-8.034, -3.278, 8.934], [-1.714, 5.442, 8.934], [-3.535, 7.112, 8.934], [-5.892, 6.37, 8.934], [-5.678, -2.536, 8.934], [-7.498, -0.866, 8.934], [-9.32, 0.804, 8.934], [-5.142, -0.124, 8.934], [-6.963, 1.546, 8.934], [-8.784, 3.216, 8.934], [-6.427, 3.958, 8.934], [-4.285, -2.845, 6.964], [-3.964, 8.473, 6.964], [-3.749, -0.433, 6.964], [-5.57, 1.237, 6.964], [-1.393, 0.309, 6.964], [-3.214, 1.979, 6.964], [-5.035, 3.649, 6.964], [-7.177, -5.999, 6.964], [-0.857, 2.721, 6.964], [-2.678, 4.391, 6.964], [-4.499, 6.061, 6.964], [-6.856, 5.319, 6.964], [-6.642, -3.587, 6.964], [-8.463, -1.917, 6.964], [-2.142, 6.803, 6.964], [-6.106, -1.175, 6.964], [-7.927, 0.495, 6.964], [-9.748, 2.165, 6.964], [-7.391, 2.907, 6.964]]}}], "notes_on_the_results": {"notes": ["the sheet is chemically bound, by over 1 J/m², so mixed states may lie in its gap, and the barriers only say where the free sheet's edges would lie"]}, "run_times": ["starting structure from the learned potential PET-MAD, 2 runs (109 to 128 atoms): 61 to 64 s each on 16 vCPUs (Intel Xeon).", "r²SCAN+rVV10 relaxation in our DFT code, 2 runs (109 to 128 atoms): 1,690 to 2,035 s each on 60 vCPUs (AMD EPYC).", "r²SCAN+rVV10 single point in our DFT code, 2 runs (109 to 128 atoms): 2,063 to 19,709 s each on 60 vCPUs (AMD EPYC).", "r²SCAN+rVV10 single points on the whole and its two parts in our DFT code, 2 runs (109 to 128 atoms): 2,539 to 3,533 s each on 60 vCPUs (AMD EPYC)."]}